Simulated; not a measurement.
{"formula": "IrGe", "space_group": "Pnma", "property": "relaxed structure and ground state", "method": {"name": "LDA", "program": "dft", "in_general": "The crystal is relaxed with density functional theory in a plane-wave PAW code, using LDA, the local density approximation, with spin. DFT starts from a learned potential's guess (PET-MAD or PET-OMat) where that lies near the starting structure, and from the starting structure too where the guess goes far. A few collinear magnetic orders are tried wherever a moment survives, and the relaxation keeps the starting symmetry unless such an order lowers it. All this is at 0 K, for perfectly ordered crystals, without zero-point energy, spin–orbit coupling, a Hubbard U or long-range dispersion forces.", "caveats": ["Its PAW files were made for PBE, and in tests two programs' LDA formation energies typically differed by 0.01 eV per atom, and by 0.02 in oxides."]}, "structure": {"cell": {"a": 5.515, "b": 3.543, "c": 6.202}, "sites": [["Ir", "4c", 0.0046, 0.25, 0.2065], ["Ge", "4c", 0.1917, 0.25, 0.579]], "relaxed_in": "LDA", "starting_structure": "a measured one from the Crystallography Open Database", "before_relaxation": {"space_group": "Pnma", "cell": {"a": 5.611, "b": 3.49, "c": 6.281}, "sites": [["Ir", "4c", 0.01, 0.25, 0.192], ["Ge", "4c", 0.185, 0.25, 0.59]]}}, "values": {"volume_Å3_per_atom": 15.15, "density_g_per_cm3": 14.52, "formation_energy_eV_per_atom": -0.333, "band_gap_eV": 0.0, "magnetic_order": "none"}, "measured": ["Measured at an unlisted temperature: a = 5.611 Å, b = 3.490 Å and c = 6.281 Å (Wyckoff, Crystal Structures, volume 1, 1963; COD 9008933). The relaxed volume is 1.5% smaller. In the measured cell, the relaxed fractional coordinates put every atom within 0.10 Å of its measured place."], "notes_on_the_results": {"notes": ["Relaxed IrGe: space group Pnma, 8 atoms in the primitive cell, 15.15 Å³ per atom, 14.52 g/cm³", "Neighbours: Ir has 6 Ge (3 at 2.47, 1 at 2.53 and 2 at 2.56 Å) and 4 Ir (2 at 2.81 and 2 at 3.11 Å). Ge has 6 Ir (3 at 2.47, 1 at 2.53 and 2 at 2.56 Å) and 2 Ge at 2.93 Å.", "Formation energy: −0.333 eV per atom, from fcc Ir (space group Fm-3m) and Ge (space group Fd-3m).", "Magnetism: no moments. No lower state came from starting with parallel spins.", "Band gap (LDA): none, so it is a metal. The density of states at the Fermi level, averaged over about 0.1 eV, is 0.55 per eV per atom."]}, "run_times": {"this_calculation": ["LDA single point, 5 runs (8 atoms): from 6 s (280 k-points, light settings) to 12 s (672 k-points) on 4 vCPUs (AMD EPYC), summing to 42 s.", "LDA relaxation (8 atoms, 320 k-points, 6 steps): 14 s on 4 vCPUs (AMD EPYC).", "LDA relaxation (8 atoms, 672 k-points, 4 steps): 7 s on 16 vCPUs (AMD EPYC).", "LDA single point with band energies (8 atoms, 360 k-points, bands at 315 k-points): 13 s on 4 vCPUs (AMD EPYC).", "Together these used 6.5 vCPU-minutes."]}}